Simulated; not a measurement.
{"formula": "K3Na2NpO6", "space_group": "C2/m", "property": "refractive index and optical absorption", "method": {"name": "r²SCAN with spin–orbit coupling, by independent particles, with the shift that would give HSE06's gap without the coupling, and without excitons, local fields or phonons", "program": "dft", "known_error": "In our tests it missed 15 measured gaps of compounds of Tl, Pb or Bi by 0.4 eV on average, mostly too low, and eight refractive indices were 4% too high."}, "notes": ["Each transition is smeared by 0.1 eV, which limits how well an onset is placed.", "The remaining notes are on the crystal's structure and ground state.", "Where empty 5f levels set the gap, that in r²SCAN can be far narrower than a hybrid functional's, and we haven't tested it against measurement.", "With spin–orbit coupling a gap in r²SCAN is usually too narrow, so it needn't be nearer the real one than the gap without."], "caution": "Some of these results are doubtful; see the notes after them.", "structure": {"cell": {"a": 5.976, "b": 10.301, "c": 6.331, "beta": 107.89}, "sites": [["K", "2a", 0, 0, 0], ["K", "4g", 0, 0.3199, 0], ["Na", "4h", 0, 0.166, 0.5], ["Np", "2d", 0, 0.5, 0.5], ["O", "4i", 0.2892, 0, 0.697], ["O", "8j", 0.2045, 0.3599, 0.6921]], "relaxed_in": "r²SCAN", "starting_structure": "a calculated one from the Alexandria database"}, "values": {"refractive_index_at_long_wavelengths": 1.82, "electronic_permittivity": 3.33, "refractive_index_at_589_nm": 1.88, "birefringence_at_long_wavelengths": 0.007, "birefringence_at_589_nm": 0.004, "abbe_number": 19, "onset_of_direct_absorption_at_1_per_μm_eV": 3.0, "onset_above_band_gap_eV": 0.04, "onset_of_direct_absorption_at_10_per_μm_eV": 4.67, "direct_absorption_at_589_nm_per_μm": 0, "efficiency_of_an_ideal_solar_cell_0.5_μm_thick_by_direct_absorption_percent": 3.3}, "ground_state": {"method": "r²SCAN", "program": "dft", "energy_above_hull_meV_per_atom": 8, "magnetic_order": "none"}, "notes_on_the_results": {"notes": ["Every transition is moved up by 1.75 eV, which without the coupling would make the least direct gap 3.32 eV, as in HSE06. The coupling narrows r²SCAN's least direct gap by 0.35 eV, to 1.22 eV, which the shift makes 2.97 eV. It narrows r²SCAN's band gap by 0.35 eV, and the same change turns the 3.30 eV in HSE06 into 2.95 eV.", "Some polarisation reaches 1 per μm at 2.98 eV, but from 3.25 to 3.45 eV none does, and only at 3.47 eV do they all. The first polarisation lies along b and the last at 19° from a, 90° apart. In between, the strongest absorption falls back to 0.11 per μm, at 3.36 eV.", "Up to 10 eV, the mean ε₂, smoothed by 0.1 eV, has 5 peaks, of which the lowest in energy and the most prominent are 0.69 at 3.7 eV, 5.6 at 4.9 eV, 6.5 at 7.6 eV and 6.3 at 8.7 eV.", "Sunlight (AM1.5G) offers 2.1 mA/cm² above the band gap of 2.95 eV, of which a film 500 nm thick on a mirror, with no reflection at its front, absorbs 1.4. With only the radiative loss of a perfect absorber with that gap, a film's efficiency would be 3.3%. That is as uncertain as the absorption near the edge.", "Without the coupling, by the same functional and shift, absorption would reach 1 per μm at 4.28 eV, which is 0.98 eV above its band gap of 3.30 eV; the index at 589 nm would be 1.88; the Abbe number would be 21.8; a film's efficiency would be 1.0%.", "With an empty 5f shell, the real absorption can begin far under HSE06's gap. UO₃'s begins about 1 eV under it (Wei et al., Chem. Sci. 16, 6744, 2025), and uranyl salts absorb from 2.5 eV (Skrodzki et al., Sci. Rep. 8, 11629, 2018), though our HSE06 gives UO₂F₂ a gap of 5.0 eV. The shift exceeds the unshifted direct gap with the coupling, so the strength of the absorption near the edge is uncertain. r²SCAN misplaces the f levels of Np, so the transitions from or to them are unreliable.", "A weaker band lies below the main absorption, and the onset at 1 per μm may be either's."]}, "run_times": {"this_property": ["r²SCAN single point (12 atoms, 60 k-points): 13 s on 4 vCPUs (Intel Xeon).", "HSE06 single point with band energies (12 atoms, 63 k-points, bands at 7 k-points): 73 s on 16 vCPUs (AMD EPYC).", "r²SCAN+SOC single point with band energies (12 atoms, 60 k-points, with a search for the band edges over many further k-points): 61 s on 16 vCPUs (AMD EPYC).", "r²SCAN+SOC single point with independent-particle optics (12 atoms, 100 k-points, 2,700-point k-mesh for the optics, 102 empty bands): 35 min on 32 vCPUs (Intel Xeon).", "r²SCAN single point with independent-particle optics (12 atoms, 100 k-points, 2,700-point k-mesh for the optics, 51 empty bands): 92 s on 16 vCPUs (AMD EPYC).", "r²SCAN single point with independent-particle optics (12 atoms, 100 k-points, 51 empty bands, k·p interpolation between the k-points): 5.5 min on 4 vCPUs (Intel Xeon).", "Together these used 20 vCPU-hours."]}}